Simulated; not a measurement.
{"formula": "MgNbZn6", "space_group": "P4/mmm", "property": "orbital make-up of the electronic states", "method": {"name": "r²SCAN, with Löwdin's projections of the states", "program": "our DFT code", "known_error": "In our tests on 61 crystals, our DFT code and VASP agreed within 0.05 eV on a centre and 1 point on a share nine times in ten, but another choice of orbitals often changes a share by 10 to 60% of itself, and typically moves a centre by 0.1 eV, or by 0.3 for an early metal's d and 0.7 for a metal's p."}, "notes": ["Our DFT code projects the states on free atoms' orbitals, made orthogonal by Löwdin's method, and our own script averages over energy, so counts and shares are approximate.", "A shell's centre is the mean energy of the middle 80% of its filled states, over all its element's atoms, and its marks are the means around their 10% and 90% points. Its count includes its share of the bonds, so a formally empty shell has one too.", "In our tests against measurement (in arXiv:1505.05245 and arXiv:2007.11150), r²SCAN put the d states of Zn and Cd 1.6 to 3.2 eV too high.", "Energies are from the Fermi level, and states are counted down to −17 eV. A shell may have gaps between its marks, so its centre is a mean and needn't be a level. Weight in a distant band can pull a mark far out, and the centre too.", "Densities of states are of both spins, and are converged to about 5%, except beside narrow peaks and in dips. Those at the Fermi level are averaged over about 0.1 eV, so beside a steep edge they take in its tail."], "caution": "Some of these results are doubtful; see the notes after them.", "values": {"filled_shells": {"Nb 4d": {"electrons_per_atom": 5.4, "centre_eV": -1.76, "lower_mark_eV": -5.6, "upper_mark_eV": -0.3}, "Zn 3d": {"electrons_per_atom": 10.0, "centre_eV": -7.39, "lower_mark_eV": -7.9, "upper_mark_eV": -6.9}}, "states_at_the_fermi_level_per_eV_per_atom": 0.48, "mean_states_per_eV_per_atom_in_ranges_from_the_fermi_level": {"−1.5 to 0 eV": 0.46, "−0.3 to 0 eV": 0.58, "0 to 0.3 eV": 0.36, "0 to 1.5 eV": 0.26}, "shares_at_the_fermi_level_percent": {"Nb 4d": 46, "Zn 3d": 2, "the rest": 51}, "states_at_the_fermi_level_per_eV_per_atom_of_its_element": {"Nb 4d": 1.78, "Zn 3d": 0.015}}, "structure": {"cell": {"a": 3.959, "c": 7.778}, "sites": [["Mg", "1a", 0, 0, 0], ["Nb", "1b", 0, 0, 0.5], ["Zn", "1c", 0.5, 0.5, 0], ["Zn", "1d", 0.5, 0.5, 0.5], ["Zn", "4i", 0, 0.5, 0.2529]], "relaxed_in": "r²SCAN", "starting_structure": "a calculated one from the Alexandria database"}, "ground_state": {"method": "r²SCAN", "program": "our DFT code", "energy_above_hull_meV_per_atom": 90, "magnetic_order": "none"}, "notes_on_the_results": {"notes": ["Within 1.5 eV of the Fermi level the density of states, per eV and atom and averaged over about 0.1 eV, is highest (0.64) at −0.20 eV. It stays above half of that from −2.93 to +0.18 eV, which reaches beyond those 1.5 eV. Within 1.5 eV of the Fermi level it is lowest (0.15) at +0.90 eV.", "The rest of the states lies in shells that aren't named, such as most elements' outer s, or in no orbital, as between the atoms. At the Fermi level it is so large that the named shells are a poor description. Most metals' empty p shells aren't projected on, so their neighbours' counts and shares take in part of that weight."]}, "run_times": {"this_property": ["Our DFT code, r²SCAN single point with density of states (8 atoms, 405 k-points, 2,601-point k-mesh for the density of states): 19 s on 16 vCPUs (Intel Xeon)."]}}